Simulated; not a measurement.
{"material": "Ag(111) on PdCoO₂(01−12) (delafossite structure)", "family": "metal films on metallic oxides", "design": {"metal": "Ag(111)", "substrate": "PdCoO2(01-12)"}, "interface": "Ag(111) on PdCoO₂(01−12) (delafossite structure)", "metal_structure": "fcc", "model": "A clean film on a clean face, at 0 K. It is strained to a common cell with at least six of its atoms to a layer, and never to a smaller one or a multiple of that, even where the two lattices match, so it usually meets the face at many different sites. The work of adhesion is the work to part them, or twice the metal's surface energy if that is less. The contact angle follows from it by the Young–Dupré equation.", "method": "r²SCAN+rVV10 with PAW at 450 eV, in the DFT code. The learned potential PET-MAD searched for the face's reconstruction and the film's placing, and DFT relaxed the lowest that it found, with the ceramic's lower half held and the film's outer layers rigid. There is no dipole correction. Each material's crystal and surface energy, and an insulator's band edges, were calculated once beforehand, and aren't among this design's timed runs.", "check_against_measurements": {"summary": "No measurement of wetting was found for these crystals, so the values are unchecked. On insulating oxides and halides, the same method's changes were 0.73 J/m² off, against 0.84 for predicting none.", "properties": {}}, "known_limit": "There is no Hubbard U, and no spin unless the metal is a magnet, so the oxide's metal ions at the cut face may be poorly described.", "work_of_adhesion_J_per_m2": 1.57, "work_to_part_J_per_m2": 1.57, "work_to_part_before_sides_relax_J_per_m2": 1.68, "work_to_part_by_PET_MAD_J_per_m2": 1.15, "contact_angle_degrees": 74, "metal_surface_energy_J_per_m2": 1.24, "ceramic_surface_energy_mean_of_both_faces_J_per_m2": 1.72, "first_layer_above_highest_ceramic_atom_angstrom": 2.01, "first_layer_to_nearest_ceramic_atom": {"Ag–O": {"least_angstrom": 2.27, "mean_angstrom": 2.78}, "Ag–Co": {"least_angstrom": 2.72, "mean_angstrom": 3.18}, "Ag–Pd": {"least_angstrom": 2.7, "mean_angstrom": 3.18}}, "in_the_top_angstrom_of_a_cell_of_the_bare_face": "2 O, 1 Co and 1 Pd", "area_angstrom2": 86.2, "film_principal_strains": [0.063, -0.0605], "angle_as_laid_between_film_shortest_in_plane_bond_and_face_shortest_repeat_degrees": 33.2, "k_mesh": [4, 2, 1], "crystals": ["PdCoO₂ is indexed in R-3m, with a = 2.814 Å, c = 17.721 Å, as DFT relaxed it. It started from the Materials Project's entry mp-18919, which PET-MAD relaxed first."], "structure_relaxed_by_PET_MAD": {"cell_angstrom": [[0.0, 6.126, 0.0], [-14.068, 0.0, 0.0], [0.0, 0.0, 28.24]], "elements": ["O", "O", "O", "O", "O", "Co", "Co", "Co", "Co", "Co", "Pd", "Pd", "Pd", "Pd", "Pd", "O", "O", "O", "O", "O", "O", "O", "O", "O", "O", "Co", "Co", "Co", "Co", "Co", "Pd", "Pd", "Pd", "Pd", "Pd", "O", "O", "O", "O", "O", "O", "O", "O", "O", "O", "Co", "Co", "Co", "Co", "Co", "Pd", "Pd", "Pd", "Pd", "Pd", "O", "O", "O", "O", "O", "O", "O", "O", "O", "O", "Co", "Co", "Co", "Co", "Co", "Pd", "Pd", "Pd", "Pd", "Pd", "O", "O", "O", "O", "O", "Ag", "Ag", "Ag", "Ag", "Ag", "Ag", "Ag", "Ag", "Ag", "Ag", "Ag", "Ag", "Ag", "Ag", "Ag", "Ag", "Ag", "Ag", "Ag", "Ag", "Ag", "Ag", "Ag", "Ag", "Ag", "Ag", "Ag", "Ag", "Ag", "Ag", "Ag", "Ag", "Ag", "Ag", "Ag", "Ag", "Ag", "Ag", "Ag", "Ag", "Ag", "Ag", "Ag", "Ag", "Ag", "Ag", "Ag", "Ag"], "positions_angstrom": [[-11.255, 3.186, 5.5], [-8.441, 3.186, 5.5], [-5.628, 3.186, 5.5], [-2.814, 3.186, 5.5], [-0.0, 3.186, 5.5], [-9.848, 4.24, 6.032], [-7.035, 4.24, 6.032], [-4.221, 4.24, 6.032], [-1.407, 4.24, 6.032], [-12.662, 4.24, 6.032], [-11.256, 1.305, 6.061], [-8.442, 1.305, 6.061], [-5.628, 1.305, 6.061], [-2.814, 1.305, 6.061], [-0.001, 1.305, 6.061], [-11.255, 5.458, 6.496], [-8.441, 5.458, 6.496], [-5.628, 5.458, 6.496], [-2.814, 5.458, 6.496], [-0.0, 5.458, 6.496], [-9.848, 3.857, 7.834], [-7.034, 3.857, 7.834], [-4.221, 3.857, 7.834], [-1.407, 3.857, 7.834], [-12.662, 3.857, 7.834], [-11.255, 5.002, 8.335], [-8.441, 5.002, 8.335], [-5.628, 5.002, 8.335], [-2.814, 5.002, 8.335], [-0.0, 5.002, 8.335], [-9.848, 1.936, 8.358], [-7.035, 1.936, 8.358], [-4.221, 1.936, 8.358], [-1.407, 1.936, 8.358], [-12.662, 1.936, 8.358], [-9.848, 0.016, 8.875], [-7.034, 0.016, 8.875], [-4.221, 0.016, 8.875], [-1.407, 0.016, 8.875], [-12.662, 0.016, 8.875], [-11.255, 4.525, 10.176], [-8.442, 4.526, 10.177], [-5.629, 4.527, 10.176], [-2.813, 4.527, 10.176], [-0.0, 4.526, 10.177], [-9.851, 5.662, 10.714], [-7.037, 5.663, 10.713], [-4.223, 5.663, 10.715], [-1.408, 5.663, 10.713], [-12.662, 5.662, 10.715], [-11.254, 2.594, 10.695], [-8.44, 2.599, 10.707], [-5.632, 2.599, 10.701], [-2.81, 2.599, 10.703], [-0.001, 2.599, 10.707], [-11.256, 0.676, 11.231], [-8.444, 0.677, 11.231], [-5.631, 0.677, 11.23], [-2.814, 0.677, 11.232], [-0.001, 0.677, 11.232], [-9.85, 5.191, 12.559], [-7.037, 5.201, 12.562], [-4.223, 5.192, 12.56], [-1.408, 5.204, 12.562], [-12.662, 5.189, 12.56], [-11.257, 0.218, 13.092], [-8.443, 0.234, 13.075], [-5.629, 0.234, 13.081], [-2.818, 0.236, 13.08], [-0.002, 0.235, 13.077], [-9.861, 3.247, 13.071], [-7.045, 3.268, 13.095], [-4.225, 3.246, 13.043], [-1.402, 3.273, 13.096], [-12.65, 3.244, 13.066], [-9.856, 1.32, 13.63], [-7.033, 1.334, 13.619], [-4.224, 1.33, 13.586], [-1.413, 1.337, 13.615], [-12.659, 1.32, 13.623], [-13.573, 3.769, 15.602], [-13.48, 6.732, 15.746], [-15.878, 5.229, 15.521], [-18.197, 3.754, 15.695], [-15.867, 8.323, 15.746], [-18.214, 6.742, 15.751], [-20.532, 5.211, 15.531], [-22.848, 3.772, 15.563], [-20.546, 8.331, 15.73], [-22.935, 6.74, 15.75], [-11.174, 5.151, 15.564], [-11.177, 8.403, 15.644], [-11.798, 3.716, 18.008], [-11.75, 6.778, 17.992], [-14.127, 5.248, 18.017], [-16.465, 3.727, 18.016], [-14.12, 8.311, 18.033], [-16.467, 6.759, 18.013], [-18.826, 5.253, 18.037], [-21.156, 3.73, 18.004], [-18.816, 8.315, 18.04], [-21.171, 6.763, 18.001], [-23.512, 5.216, 18.027], [-23.504, 8.344, 18.006], [-10.044, 3.716, 20.387], [-10.044, 6.779, 20.387], [-12.389, 5.248, 20.387], [-14.734, 3.716, 20.387], [-12.389, 8.311, 20.387], [-14.734, 6.779, 20.387], [-17.079, 5.248, 20.387], [-19.423, 3.716, 20.387], [-17.079, 8.311, 20.387], [-19.423, 6.779, 20.387], [-21.768, 5.248, 20.387], [-21.768, 8.311, 20.387], [-13.171, 3.716, 22.74], [-13.171, 6.779, 22.74], [-15.516, 5.248, 22.74], [-17.86, 3.716, 22.74], [-15.516, 8.311, 22.74], [-17.86, 6.779, 22.74], [-20.205, 5.248, 22.74], [-22.55, 3.716, 22.74], [-20.205, 8.311, 22.74], [-22.55, 6.779, 22.74], [-10.826, 5.248, 22.74], [-10.826, 8.311, 22.74]]}, "structure_relaxed_by_DFT": {"cell_angstrom": [[0.0, 6.126, 0.0], [-14.068, 0.0, 0.0], [0.0, 0.0, 28.24]], "elements": ["O", "O", "O", "O", "O", "Co", "Co", "Co", "Co", "Co", "Pd", "Pd", "Pd", "Pd", "Pd", "O", "O", "O", "O", "O", "O", "O", "O", "O", "O", "Co", "Co", "Co", "Co", "Co", "Pd", "Pd", "Pd", "Pd", "Pd", "O", "O", "O", "O", "O", "O", "O", "O", "O", "O", "Co", "Co", "Co", "Co", "Co", "Pd", "Pd", "Pd", "Pd", "Pd", "O", "O", "O", "O", "O", "O", "O", "O", "O", "O", "Co", "Co", "Co", "Co", "Co", "Pd", "Pd", "Pd", "Pd", "Pd", "O", "O", "O", "O", "O", "Ag", "Ag", "Ag", "Ag", "Ag", "Ag", "Ag", "Ag", "Ag", "Ag", "Ag", "Ag", "Ag", "Ag", "Ag", "Ag", "Ag", "Ag", "Ag", "Ag", "Ag", "Ag", "Ag", "Ag", "Ag", "Ag", "Ag", "Ag", "Ag", "Ag", "Ag", "Ag", "Ag", "Ag", "Ag", "Ag", "Ag", "Ag", "Ag", "Ag", "Ag", "Ag", "Ag", "Ag", "Ag", "Ag", "Ag", "Ag"], "positions_angstrom": [[-11.255, 3.186, 5.5], [-8.441, 3.186, 5.5], [-5.628, 3.186, 5.5], [-2.814, 3.186, 5.5], [-0.0, 3.186, 5.5], [-9.848, 4.24, 6.032], [-7.035, 4.24, 6.032], [-4.221, 4.24, 6.032], [-1.407, 4.24, 6.032], [-12.662, 4.24, 6.032], [-11.256, 1.305, 6.061], [-8.442, 1.305, 6.061], [-5.628, 1.305, 6.061], [-2.814, 1.305, 6.061], [-0.001, 1.305, 6.061], [-11.255, 5.458, 6.496], [-8.441, 5.458, 6.496], [-5.628, 5.458, 6.496], [-2.814, 5.458, 6.496], [-0.0, 5.458, 6.496], [-9.848, 3.857, 7.834], [-7.034, 3.857, 7.834], [-4.221, 3.857, 7.834], [-1.407, 3.857, 7.834], [-12.662, 3.857, 7.834], [-11.255, 5.002, 8.335], [-8.441, 5.002, 8.335], [-5.628, 5.002, 8.335], [-2.814, 5.002, 8.335], [-0.0, 5.002, 8.335], [-9.848, 1.936, 8.358], [-7.035, 1.936, 8.358], [-4.221, 1.936, 8.358], [-1.407, 1.936, 8.358], [-12.662, 1.936, 8.358], [-9.848, 0.016, 8.875], [-7.034, 0.016, 8.875], [-4.221, 0.016, 8.875], [-1.407, 0.016, 8.875], [-12.662, 0.016, 8.875], [-11.255, 4.519, 10.174], [-8.443, 4.52, 10.175], [-5.63, 4.52, 10.173], [-2.813, 4.52, 10.173], [0.001, 4.52, 10.174], [-9.85, 5.66, 10.707], [-7.036, 5.66, 10.704], [-4.222, 5.66, 10.704], [-1.406, 5.66, 10.704], [-12.66, 5.659, 10.707], [-11.255, 2.591, 10.696], [-8.444, 2.597, 10.705], [-5.634, 2.595, 10.696], [-2.809, 2.596, 10.696], [0.001, 2.597, 10.703], [-11.255, 0.674, 11.225], [-8.444, 0.676, 11.221], [-5.63, 0.675, 11.216], [-2.813, 0.675, 11.215], [0.001, 0.675, 11.22], [-9.849, 5.184, 12.538], [-7.037, 5.193, 12.536], [-4.222, 5.187, 12.533], [-1.407, 5.192, 12.535], [-12.664, 5.183, 12.538], [-11.257, 0.209, 13.071], [-8.441, 0.223, 13.049], [-5.626, 0.228, 13.05], [-2.817, 0.228, 13.047], [-0.004, 0.224, 13.048], [-9.861, 3.24, 13.044], [-7.045, 3.258, 13.05], [-4.223, 3.242, 13.005], [-1.398, 3.258, 13.045], [-12.65, 3.239, 13.04], [-9.849, 1.313, 13.594], [-7.032, 1.328, 13.564], [-4.221, 1.325, 13.548], [-1.412, 1.329, 13.559], [-12.665, 1.313, 13.589], [-13.589, 3.749, 15.564], [-13.496, 6.714, 15.698], [-15.886, 5.208, 15.483], [-18.227, 3.755, 15.653], [-15.896, 8.311, 15.679], [-18.232, 6.71, 15.689], [-20.566, 5.207, 15.488], [-22.864, 3.751, 15.532], [-20.561, 8.309, 15.669], [-22.965, 6.716, 15.708], [-11.192, 5.135, 15.512], [-11.195, 8.391, 15.59], [-11.796, 3.706, 17.936], [-11.744, 6.772, 17.912], [-14.125, 5.234, 17.949], [-16.468, 3.717, 17.941], [-14.118, 8.309, 17.947], [-16.462, 6.752, 17.931], [-18.825, 5.244, 17.968], [-21.155, 3.72, 17.924], [-18.815, 8.305, 17.955], [-21.168, 6.753, 17.927], [-23.512, 5.204, 17.956], [-23.497, 8.338, 17.93], [-10.037, 3.714, 20.29], [-10.037, 6.777, 20.29], [-12.381, 5.246, 20.29], [-14.726, 3.714, 20.29], [-12.381, 8.309, 20.29], [-14.726, 6.777, 20.29], [-17.071, 5.246, 20.29], [-19.416, 3.714, 20.29], [-17.071, 8.309, 20.29], [-19.416, 6.777, 20.29], [-21.76, 5.246, 20.29], [-21.76, 8.309, 20.29], [-13.163, 3.714, 22.643], [-13.163, 6.777, 22.643], [-15.508, 5.246, 22.643], [-17.852, 3.714, 22.643], [-15.508, 8.309, 22.643], [-17.852, 6.777, 22.643], [-20.197, 5.246, 22.643], [-22.542, 3.714, 22.643], [-20.197, 8.309, 22.643], [-22.542, 6.777, 22.643], [-10.818, 5.246, 22.643], [-10.818, 8.309, 22.643]]}, "run_times": ["search of a film's placings with PET-MAD (128 atoms): 58 s on 16 vCPUs (AMD EPYC).", "r²SCAN+rVV10 relaxation of a slab, 5 runs (48 to 128 atoms): 75 to 349 s each on 16 vCPUs (AMD EPYC, Intel Xeon)."]}